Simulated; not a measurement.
{"formula": "BaMgAu2Zn2", "space_group": "P-3m1", "property": "relaxed structure and formation energy", "method": {"name": "r²SCAN", "program": "our DFT code", "known_error": "On alloys and other crystals with few anions or none in our tests, it missed measured formation enthalpies by 0.05 eV per atom and volumes by 1.5% on average. Its competing phases and elements may have used any of our builds. Put on one zero, their energies agreed within 0.13 meV per atom in nine of ten, but about one magnetic run in fifty ended in another state."}, "notes": ["A learned potential took the relaxation's first steps, and DFT finished it. No distortion of lower symmetry was looked for, except any that an order of spins or orbitals brings, so the crystal may be unstable against one.", "The values with spin–orbit coupling rest on a further run, with no atom moved. All the others leave it out. In our tests on six compounds, our DFT code and VASP differed by 0.01 eV per atom on average in the coupling's effect on the formation energy.", "The hull is built from a list of measured and predicted phases of these elements, in the same method. Most of those were relaxed by a learned potential and then loosely by DFT, which in a few left the potential's cell as it was.", "In our tests the cohesive energies of 22 transition metals missed by 0.4 eV per atom on average, and a compound carries its elements' errors in proportion.", "The states at the Fermi level are averaged over about 0.1 eV.", "The formation energy is relative to bcc Ba, hcp Mg, fcc Au and hcp Zn.", "Our list of phases has no other structure of this formula, so none was compared."], "values": {"formation_energy_eV_per_atom": -0.549, "energy_above_hull_meV_per_atom": 0, "cohesive_energy_eV_per_atom": 2.81, "band_gap_eV": 0.0, "states_at_fermi_level_per_eV_per_atom": 0.46, "unenhanced_sommerfeld_coefficient_mJ_per_K2_per_mol_of_atoms": 1.08, "density_g_per_cm3": 8.43, "volume_Å3_per_atom": 22.53, "magnetic_order": "none", "formation_energy_with_spin_orbit_eV_per_atom": -0.565, "band_gap_with_spin_orbit_eV": 0.0, "states_at_fermi_level_with_spin_orbit_per_eV_per_atom": 0.45, "dimensions_of_bonding": 3, "is_polar": false, "nearest_neighbours_Å": {"Au–Zn": 2.62, "Mg–Zn": 2.94, "Ba–Au": 3.56}, "neighbours": {"Ba": "6 Au at 3.56 Å, 6 Zn at 3.59 Å and 2 Mg at 3.80 Å", "Mg": "6 Zn at 2.94 Å, 6 Au at 2.96 Å and 2 Ba at 3.80 Å", "Au": "4 Zn (3 at 2.62 and 1 at 2.74 Å), 3 Mg at 2.96 Å and 3 Ba at 3.56 Å", "Zn": "4 Au (3 at 2.62 and 1 at 2.74 Å), 3 Mg at 2.94 Å and 3 Ba at 3.59 Å"}, "shortest_distances_of_other_pairs_Å": {"Zn–Zn": 3.75, "Au–Au": 3.82}, "lowest_mixture_of_other_formulas": [{"formula": "BaMgAu2", "space_group": "Pnma", "share_of_atoms": 0.381, "formation_energy_eV_per_atom": -0.728, "structure_is_by_analogy": true}, {"formula": "BaZn13", "space_group": "Fm-3c", "share_of_atoms": 0.333, "formation_energy_eV_per_atom": -0.216, "structure_is_from": "the Materials Project"}, {"formula": "MgAu", "space_group": "Pm-3m", "share_of_atoms": 0.143, "formation_energy_eV_per_atom": -0.61, "structure_is_from": "the Materials Project"}, {"formula": "Ba2Au3Zn", "space_group": "Fmmm", "share_of_atoms": 0.143, "formation_energy_eV_per_atom": -0.712, "structure_is_from": "OQMD"}], "energy_above_that_mixture_meV_per_atom": -11}, "structure": {"cell": {"a": 4.529, "c": 7.608}, "sites": [["Ba", "1a", 0, 0, 0], ["Mg", "1b", 0, 0, 0.5], ["Au", "2d", "1/3", "2/3", 0.3169], ["Zn", "2d", "1/3", "2/3", 0.6769]], "relaxed_in": "r²SCAN", "before_relaxation": {"source": "a calculated one from the Alexandria database", "space_group": "P-3m1", "cell": {"a": 4.573, "c": 7.704}, "sites": [["Ba", "1a", 0, 0, 0], ["Mg", "1b", 0, 0, 0.5], ["Au", "2d", "1/3", "2/3", 0.3147], ["Zn", "2d", "1/3", "2/3", 0.6812]]}}, "notes_on_the_results": {"notes": ["The relaxed crystal is itself among the listed phases, one from Alexandria.", "No lower state came from starting with parallel spins."]}, "run_times": {"relaxation_and_ground_state": ["The learned potential PET-MAD, first guess at the structure, which DFT may not use (6 atoms): 16 s on 4 vCPUs (AMD EPYC).", "Our DFT code, r²SCAN single point, 5 runs (6 atoms): from 8 s (288 k-points, light settings) to 12 s (288 k-points, spin-polarised, light settings) on 4 vCPUs (AMD EPYC), summing to 50 s.", "Our DFT code, r²SCAN relaxation (6 atoms, 320 k-points, 5 steps): 15 s on 4 vCPUs (AMD EPYC).", "Our DFT code, r²SCAN relaxation (6 atoms, 847 k-points, 4 steps): 10 s on 16 vCPUs (AMD EPYC).", "Our DFT code, r²SCAN single point with band energies (6 atoms, 375 k-points, bands at 202 k-points): 16 s on 4 vCPUs (AMD EPYC).", "Our DFT code, r²SCAN single point with density of states (6 atoms, 196 k-points, 1,568-point k-mesh for the density of states): 13 s on 4 vCPUs (AMD EPYC).", "Our DFT code, r²SCAN+SOC single point with density of states (6 atoms, 196 k-points, 1,568-point k-mesh for the density of states): 18 s on 16 vCPUs (AMD EPYC).", "Together these used 15 vCPU-minutes."]}}